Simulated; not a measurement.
{"formula": "PtSbS", "space_group": "P2_13", "property": "thermal expansion", "method": {"name": "the quasi-harmonic approximation to first order (Grüneisen's relation), by finite displacements in r²SCAN", "program": "The DFT code for the forces and stresses, with our own scripts for the phonons and their sums", "known_error": "In our test of r²SCAN on 24 metals, mostly elements, the mean coefficient near 300 K was typically 10% from the measured one, and nine in ten were within 27%."}, "notes": ["The phonons are frozen waves at one special wavevector, in a supercell of 24 atoms, with the crystal pulled and pushed by up to 0.8%.", "The modes and the stiffness are kept as at 0 K, so above 300 K a real crystal's coefficient usually rises further than these do.", "The full quasi-harmonic approximation, which lets the crystal soften as it swells, is no surer than the first order. Here the full approximation takes each frequency as a straight line in the strain. In our test on seven cubic crystals, a fifth to a third of its rise over the first-order value came from that simplification.", "In our test, a finer set of wavevectors typically moved the Grüneisen parameter of a group of modes by under 0.1, but by up to 0.4, and its mean frequency by up to 6%.", "The listed modes are at the volume of 0 K, and their Grüneisen parameters are for pressure from all sides. A single mode's is less sure than a group's, above all at a low frequency.", "Left out are defects, melting and other changes of phase, and any anharmonicity beyond the modes' shift with strain.", "A mean coefficient is over the directions, and at one temperature unless a range is named. The bulk moduli are Reuss's bound. Those at 0 and 300 K are the static lattice's at those temperatures' volumes, so they have only the softening that comes from swelling. The modes are grouped by frequency, and their Grüneisen parameters are weighted by heat capacity. Those, the thermal pressures and any compliances are at the volume of 0 K with zero-point motion, and the mean coefficient is the thermal pressure over three times the modulus there.", "The values leave out spin–orbit coupling."], "values": {"mean_linear_expansion_at_300_K_1e-6_per_K": 8.8, "mean_linear_expansion_by_temperature_1e-6_per_K": {"100 K": 5.6, "200 K": 8.1, "300 K": 8.8, "400 K": 9.1, "500 K": 9.2, "700 K": 9.4, "1000 K": 9.5, "1300 K": 9.6}, "mean_linear_expansion_from_300_to_1000_K_1e-6_per_K": 9.3, "fully_quasi_harmonic_expansion_at_300_K_1e-6_per_K": 9.3, "electrons_part_of_expansion_1e-6_per_K": 0.1, "mean_gruneisen_parameter_at_300_K": 1.48, "mean_frequency_by_third_of_the_modes_cm-1": {"lowest": 73, "middle": 161, "highest": 238}, "gruneisen_parameter_by_third_of_the_modes": {"lowest": 0.9, "middle": 1.4, "highest": 2.1}, "part_of_mean_expansion_by_third_of_the_modes_1e-6_per_K": {"lowest": 1.8, "middle": 2.9, "highest": 4.0}, "thermal_pressure_at_300_K_MPa_per_K": 2.9, "zero_point_swelling_percent_of_volume": 0.35, "volume_at_300_K_Å3_per_atom": 20.47, "density_at_300_K_g_per_cm3": 9.43, "static_bulk_modulus_GPa": 110, "bulk_modulus_at_0_K_GPa": 108, "bulk_modulus_at_300_K_GPa": 106, "heat_capacity_at_constant_pressure_at_300_K_J_per_K_mol_atoms": 24.1, "specific_heat_at_300_K_J_per_g_K": 0.207, "electrons_part_of_heat_capacity_J_per_K_mol_atoms": 0.3, "calculated_wavevectors": [{"at": "X", "modes_as_cm-1_and_gruneisen_parameter": [[45, 0.9], [45, 0.9], [48, 0.8], [48, 0.8], [75, 1.3], [75, 1.3], [88, 1.6], [88, 1.6], [89, 0.6], [89, 0.6], [93, 0.2], [93, 0.2], [122, 1.1], [122, 1.1], [129, 0.9], [129, 0.9], [172, 1.74], [172, 1.74], [174, 1.51], [174, 1.51], [182, 1.49], [182, 1.49], [184, 1.95], [184, 1.95], [196, 2.99], [196, 2.99], [207, 2.76], [207, 2.76], [217, 2.7], [217, 2.7], [247, 2.42], [247, 2.42], [277, 0.93], [277, 0.93], [286, 0.97], [286, 0.97]]}]}, "structure": {"cell": {"a": 6.244}, "sites": [["Pt", "4a", 0.2572, 0.2572, 0.2572], ["Sb", "4a", 0.6285, 0.6285, 0.6285], ["S", "4a", 0.8619, 0.8619, 0.8619]], "relaxed_in": "r²SCAN", "starting_structure": "a calculated one from the Materials Project"}, "ground_state": {"method": "r²SCAN", "program": "dft", "energy_above_hull_meV_per_atom": 29, "magnetic_order": "none"}, "notes_on_the_results": {"notes": ["The wavevectors were chosen by the learned potentials PET-OMAD and PET-MAD, which give 10.2 and 7.3 × 10⁻⁶/K for the mean coefficient at 300 K, on structures that the potentials relaxed and DFT didn't. In our tests such a set typically missed a denser one's mean coefficient by 1%, and one time in ten by 4%.", "No mode at these wavevectors has a negative Grüneisen parameter.", "In DFT the crystal has no imaginary mode at the wavevectors that were calculated for these numbers, near the volume that zero-point motion gives it. The electrons are smeared by 0.25 eV, which can hide an instability that comes from states near the Fermi level. The crystal is stable throughout the zone in the learned potentials PET-OMAD, PET-MAD and PET-OMat, on structures that the potentials relaxed and DFT didn't.", "A separate calculation of its harmonic spectrum, by frozen waves, found no imaginary mode at its own wavevectors."]}, "run_times": {"this_property": ["The learned potential PET-OMAD, relaxation, and quasi-harmonic phonons in supercells (12-atom unit cell): 59 s on 4 vCPUs (Intel Xeon).", "The learned potential PET-MAD, relaxation, and quasi-harmonic phonons in supercells (12-atom unit cell): 72 s on 4 vCPUs (Intel Xeon).", "The learned potential PET-OMat, relaxation, and quasi-harmonic phonons in supercells (12-atom unit cell): 58 s on 4 vCPUs (Intel Xeon).", "r²SCAN single point, 12 runs (12 atoms, 250 k-points): 23 to 30 s each on 4 vCPUs (Intel Xeon), summing to 5.1 min.", "r²SCAN single point, 18 runs (24 atoms, 64 k-points): 15 to 59 s each on 16 vCPUs, summing to 10 min.", "Together these used 3.2 vCPU-hours."]}}